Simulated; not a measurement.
{"formula": "Pd2Au5Al", "space_group": "Pbam", "property": "plasma frequency and Fermi velocity", "method": {"name": "r²SCAN", "program": "The DFT code and BoltzTraP2 26.3.1", "known_error": "In our tests on 28 metals, its plasma frequencies missed the measured ones by 13% in the median and were mostly too high, most of all in the magnets Fe and FeSn, at 1.7 and 2.6 times the measured."}, "notes": ["BoltzTraP2 interpolated the bands from 2376 irreducible k-points. The sums over the Fermi surface are at 300 K, without spin–orbit coupling. The plasma frequency is Drude's, unscreened. All electrons are taken to have one mean free path λ, which isn't calculated. Correlations that make electrons heavier are left out."], "values": {"plasma_frequency_eV": 5.19, "rms_fermi_velocity_1e5_m_per_s": 8.1, "resistivity_times_mean_free_path_1e-16_ohm_m2": 16.0, "lowest_plasma_frequency_eV": 4.7, "highest_plasma_frequency_eV": 5.77, "resistivity_times_mean_free_path_along_best_axis_1e-16_ohm_m2": 13.2, "resistivity_times_mean_free_path_along_worst_axis_1e-16_ohm_m2": 18.9}, "structure": {"cell": {"a": 5.701, "b": 11.356, "c": 4.069}, "sites": [["Pd", "4g", 0.2009, 0.3953, 0], ["Au", "2b", 0, 0, 0.5], ["Au", "4g", 0.2073, 0.1348, 0], ["Au", "4h", 0.0287, 0.7394, 0.5], ["Al", "2d", 0, 0.5, 0.5]], "relaxed_in": "r²SCAN", "starting_structure": "a calculated one from the Alexandria database"}, "ground_state": {"method": "r²SCAN", "program": "dft", "energy_above_hull_meV_per_atom": 39, "magnetic_order": "none"}, "notes_on_the_results": {"notes": ["The plasma frequency is 5.77 eV along c, 5.03 along b and 4.70 along a, with a root mean square of 5.19. On their own k-mesh, these sums have 0.26 states per eV and atom at the Fermi level.", "The resistivity times λ is 13.2 × 10⁻¹⁶ Ω m² along c, 16.8 along b and 18.9 along a, with a harmonic mean of 16.0."]}, "run_times": {"this_property": ["r²SCAN single point with band energies, 13 runs (16 atoms, 180 k-points): from 15 s (bands at 64 k-points) to 63 s (bands at 462 k-points) on 16 vCPUs, summing to 9.0 min.", "BoltzTraP2, band interpolation and Boltzmann transport, 5 runs (16 atoms, 7 bands): from 10 s (150 irreducible k-points) to 39 s (2,376 irreducible k-points) on 4 vCPUs (Intel Xeon), summing to 85 s.", "Together these used 2.5 vCPU-hours."]}}